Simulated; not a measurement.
{"formula": "Ba2PtHfO6", "space_group": "Fm-3m", "property": "electric field gradients and quadrupole couplings", "method": {"name": "r²SCAN", "program": "dft", "known_error": "In our tests on 74 crystals, 83 quadrupole couplings of various elements lay typically 10% from the measured ones, and within 25% four times in five, though small ones can be far off."}, "notes": ["The gradients are for atoms at rest. Vzz is the tensor's principal value of largest size. A coupling is the size of eQVzz/h, for the isotope's tabulated quadrupole moment Q (Stone, IAEA, INDC(NDS)-0833, 2021).", "Spin–orbit coupling is left out, which can move the gradients at and beside Pt and Hf. In our tests it moved some heavy elements' by next to nothing, and Bi's in Bi₂Se₃ by over half.", "The remaining notes are on the crystal's structure and ground state.", "In our tests on compounds of Rh, Ir, Pd, Pt or Au with oxygen or a halogen, the gap in r²SCAN was typically 30 to 50% narrower than HSE06's, which may itself be too wide.", "With spin–orbit coupling a gap in r²SCAN is usually too narrow, so it needn't be nearer the real one than the gap without."], "values": {"sites": {"Ba": {"Vzz_1e21_V_per_m2": 0.0}, "Pt": {"Vzz_1e21_V_per_m2": 0.0}, "Hf": {"Vzz_1e21_V_per_m2": 0.0}, "O": {"Vzz_1e21_V_per_m2": 11.7, "asymmetry": 0.0, "Vzz_axis": "along ⟨100⟩ (along its bonds to Hf and Pt)", "isotope": "17O", "quadrupole_coupling_size_MHz": 7.23, "highest_NQR_line_MHz": 2.17}}}, "structure": {"cell": {"a": 8.187}, "sites": [["Ba", "8c", 0.25, 0.25, 0.25], ["Pt", "4a", 0, 0, 0], ["Hf", "4b", 0.5, 0.5, 0.5], ["O", "24e", 0.2474, 0, 0]], "relaxed_in": "r²SCAN", "starting_structure": "a calculated one from the Alexandria database"}, "ground_state": {"method": "r²SCAN", "program": "dft", "energy_above_hull_meV_per_atom": 0, "magnetic_order": "none"}, "notes_on_the_results": {"notes": ["Among the atoms of O, Vzz lies along 3 different directions.", "By Löwdin's projections, O's p orbital along the axis of Vzz holds 1.48 electrons, and the two across it 1.74 each on average. These counts move charge from anions to cations, so they compare only between sites with like neighbours, and to about 0.03 electron. In our tests such counts followed large changes of a gradient, but not always those of about 10%."]}, "run_times": {"this_property": ["r²SCAN single point with electric field gradients (10 atoms, 7×7×7 k-mesh): 6 s on 4 vCPUs (AMD EPYC).", "r²SCAN single point (10 atoms, 7×7×7 k-mesh): 5 s on 4 vCPUs (AMD EPYC).", "Together these used 44 vCPU-seconds."]}}